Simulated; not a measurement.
{"formula": "La2RhAl4Ge2", "space_group": "I4/mmm", "property": "magnetic moments under pressure", "method": {"name": "r²SCAN, from cells of slightly less and more volume with the shape and atoms relaxed, at 0 K", "program": "dft", "known_error": "In our tests of r²SCAN on three strongly magnetic metals, the net moment's fall with pressure was within 12% of the measured one in two of them, but three times too small in YFe₂, and in 29 crystals whose d ln m/d ln V was 1 or more, another meta-GGA found no magnetic order in half, and typically differed by a factor of two in the rest."}, "caution": "The crystal's structure or ground state is in some doubt; see the notes after the results.", "values": {"log_moment_slope_with_log_volume": -0.93, "hydrostatic_bulk_modulus_GPa": 84.9}, "structure": {"cell": {"a": 4.293, "c": 20.346}, "sites": [["La", "4e", 0, 0, 0.1838], ["Rh", "2a", 0, 0, 0], ["Al", "8g", 0, 0.5, 0.065], ["Ge", "4e", 0, 0, 0.3466]], "relaxed_in": "r²SCAN", "starting_structure": "a guess, made by putting other elements into another crystal's structure, and relaxing or resizing it with learned potentials"}, "ground_state": {"method": "r²SCAN", "program": "dft", "energy_above_hull_meV_per_atom": 3, "magnetic_order": "ferromagnetic", "kind_of_order_is_decided_in_this_method": false}, "notes_on_the_results": {"notes": ["With 2% less and more volume (steps of 0.02 in ln V), and the shape and atoms relaxed, in the same magnetic order, the pressure changes by +1.78 and −1.62 GPa, which is a bulk modulus of 84.9 GPa. Each 1% of volume changes a by 0.32% and c by 0.35%.", "The integral of the spin density's size, which is 0.09 μB per atom, changes by +1.47% when squeezed and by −2.26% when stretched, so d ln m/d ln V is −0.93. The net moment changes by +0.012 and −0.017 μB per formula unit.", "The remaining notes are on the crystal's structure and ground state.", "The magnetic order is undecided, since a rougher run with opposed spins, which are slight within the atomic spheres, ended near or below parallel spins and wasn't followed up. DFT often gives a metal weak moments that the real one lacks, so this one's may not be real."]}, "run_times": {"this_property": ["r²SCAN relaxation in a fixed cell, 5 runs (9 atoms, 512 k-points, spin-polarised): from 16 s (1 step) to 26 s (3 steps) on 16 vCPUs, summing to 98 s."]}}